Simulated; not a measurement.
{"material": "amorphous HfO₂ on 4H-SiC", "family": "amorphous insulators on GaN and silicon carbide", "design": {"channel": "4H-SiC", "host": "Hf", "guest": null, "share": 0.3, "nitrogen": 0}, "what": "one cell of amorphous HfO₂", "formula": "Hf33O66", "method": "Quenched from the melt with the learned potential PET-MAD, which also gave the vibrations, and relaxed with its cell in r²SCAN (our DFT code). The gap with vibrations is from one snapshot, so its difference from the gap at rest is noisy. A gap is at Γ. It passes over one filled level for every 20 anions, and up to as many empty ones that are spread over fewer than ten atoms. The optical permittivity is from r²SCAN in VASP.", "check_against_measurements": {"summary": "Barriers for holes were compared with 18 photoemission values from three groups, mostly of simple oxides on GaN. A change of insulator within one group's values was 0.63 eV off, against 1.03 eV for predicting no change, but among the metal oxides alone it was hardly better than predicting no change. Barriers for electrons failed the same check (1.6 eV off, no better than no change), and oxynitrides, the interface's own dipole and the other properties are unchecked.", "properties": {"barrier for holes": {"bar": "missed, with an error in a change of 0.63 eV, where 0.5 was allowed and predicting no change gives 1.03", "least_change_taken_as_resolved": "0.65 eV"}}, "failed": {"barrier for electrons": "an error in a change of 1.63 eV, against a bar of 0.50 and 1.60 for predicting no change"}}, "caveats": ["The hybrid's gaps of these glasses can miss those of real films by about 2 eV either way. Silica's is 9.9 eV against a measured 8.9 (Afanas'ev and Stesmans, 2000), and MgO's barriers on GaN are 2.3 eV for holes and 0.1 for electrons, against a measured 1.2 and 2.8 (Supardan and colleagues, 2019)."], "caution": "Some of these results are doubtful; see the notes after them.", "quench_ps": 13.8, "partly_crystallised": false, "density_g_cm3": 9.106, "optical_permittivity_zz": 4.216, "gap_ev": {"r2scan": 4.698, "hse06": 5.826, "dielectric_dependent_pbe0": 6.465, "dielectric_dependent_pbe0_with_vibrations": 5.724}, "cations": {"Hf": {"anions_around": 6.303, "median_bond_angstrom": 2.103}}, "largest_force_left_ev_angstrom": 0.038, "structure_from_learned_potential": {"lattice_angstrom": [[10.823, 0.0, 0.0], [0.0, 10.823, 0.0], [0.0, 0.0, 10.823]], "sites_fractional": [["Hf", 0.9942, 0.4569, 0.5149], ["Hf", 0.5179, 0.7101, 0.7739], ["Hf", 0.1989, 0.9777, 0.8547], ["Hf", 0.1586, 0.7006, 0.7462], ["Hf", 0.7526, 0.5411, 0.9755], ["O", 0.4821, 0.1586, 0.6183], ["O", 0.9758, 0.6612, 0.856], ["Hf", 0.3861, 0.9958, 0.5921], ["O", 0.8583, 0.0813, 0.3024], ["O", 0.7744, 0.9479, 0.473], ["O", 0.1923, 0.3333, 0.2115], ["O", 0.07, 0.52, 0.3422], ["O", 0.3363, 0.6603, 0.697], ["Hf", 0.0193, 0.4544, 0.8732], ["O", 0.3744, 0.012, 0.7788], ["O", 0.3248, 0.1183, 0.2259], ["O", 0.3352, 0.5652, 0.3401], ["O", 0.4363, 0.6152, 0.9135], ["Hf", 0.5102, 0.1227, 0.2701], ["O", 0.5568, 0.8392, 0.9028], ["O", 0.4875, 0.8354, 0.6062], ["O", 0.0643, 0.0759, 0.7463], ["Hf", 0.7203, 0.2756, 0.8048], ["O", 0.2206, 0.1676, 0.8842], ["Hf", 0.5236, 0.3118, 0.5286], ["O", 0.5119, 0.7078, 0.3919], ["Hf", 0.9281, 0.7944, 0.0037], ["Hf", 0.7245, 0.3677, 0.2824], ["O", 0.0089, 0.7918, 0.6563], ["O", 0.6361, 0.2362, 0.1921], ["O", 0.256, 0.002, 0.031], ["O", 0.8196, 0.8696, 0.8251], ["O", 0.0874, 0.3433, 0.0052], ["O", 0.7053, 0.8155, 0.2822], ["O", 0.8325, 0.9461, 0.1015], ["Hf", 0.5156, 0.5862, 0.2486], ["Hf", 0.8467, 0.722, 0.7126], ["O", 0.6958, 0.6332, 0.8097], ["O", 0.5409, 0.5965, 0.616], ["O", 0.0838, 0.9331, 0.3255], ["Hf", 0.8221, 0.1277, 0.493], ["O", 0.4906, 0.7293, 0.1311], ["O", 0.7311, 0.7277, 0.5632], ["O", 0.2236, 0.7779, 0.9126], ["Hf", 0.6202, 0.8491, 0.4525], ["Hf", 0.2241, 0.2067, 0.0627], ["Hf", 0.1017, 0.184, 0.5936], ["O", 0.3914, 0.2662, 0.0066], ["Hf", 0.4569, 0.4325, 0.9607], ["O", 0.6703, 0.5085, 0.163], ["O", 0.2681, 0.2381, 0.6679], ["Hf", 0.2803, 0.39, 0.3623], ["O", 0.7597, 0.7208, 0.0332], ["O", 0.06, 0.3582, 0.7117], ["O", 0.2178, 0.8766, 0.6794], ["O", 0.6706, 0.2312, 0.4303], ["O", 0.2251, 0.0475, 0.5122], ["Hf", 0.8769, 0.8856, 0.3013], ["Hf", 0.8986, 0.035, 0.8154], ["O", 0.1374, 0.5661, 0.5993], ["O", 0.2595, 0.7976, 0.1935], ["O", 0.576, 0.1853, 0.85], ["O", 0.548, 0.9974, 0.1481], ["O", 0.0235, 0.9375, 0.9307], ["O", 0.0693, 0.1069, 0.1375], ["Hf", 0.2128, 0.9762, 0.2055], ["Hf", 0.2454, 0.4255, 0.6822], ["Hf", 0.3968, 0.1948, 0.8104], ["O", 0.3985, 0.5076, 0.1224], ["O", 0.8416, 0.1619, 0.9376], ["O", 0.8394, 0.4175, 0.8525], ["O", 0.8778, 0.5465, 0.6355], ["O", 0.9872, 0.0409, 0.5297], ["O", 0.5032, 0.999, 0.4208], ["O", 0.2336, 0.7636, 0.4511], ["O", 0.1595, 0.3443, 0.4909], ["O", 0.8911, 0.3183, 0.1975], ["O", 0.9772, 0.7621, 0.4142], ["Hf", 0.3088, 0.6805, 0.0513], ["Hf", 0.0426, 0.4424, 0.1656], ["Hf", 0.099, 0.8893, 0.5187], ["Hf", 0.3821, 0.6457, 0.5146], ["O", 0.5935, 0.4672, 0.397], ["O", 0.4025, 0.3883, 0.788], ["O", 0.1886, 0.5279, 0.8391], ["O", 0.9264, 0.5262, 0.0451], ["O", 0.6313, 0.4043, 0.9398], ["O", 0.426, 0.2776, 0.3691], ["Hf", 0.7063, 0.5373, 0.5498], ["Hf", 0.6209, 0.8511, 0.0725], ["O", 0.6639, 0.373, 0.6454], ["Hf", 0.1225, 0.7035, 0.2998], ["O", 0.3742, 0.4454, 0.5387], ["Hf", 0.8899, 0.134, 0.1273], ["O", 0.8291, 0.4703, 0.4148], ["O", 0.9872, 0.7709, 0.1753], ["O", 0.9426, 0.2723, 0.5144], ["O", 0.1591, 0.5935, 0.1283], ["O", 0.7972, 0.1379, 0.6894]]}, "structure_after_r2scan": {"lattice_angstrom": [[10.824, 0.405, -0.043], [0.405, 10.95, -0.033], [-0.043, -0.033, 10.702]], "sites_fractional": [["Hf", 0.9962, 0.4543, 0.52], ["Hf", 0.4992, 0.6823, 0.7927], ["Hf", 0.214, 0.9745, 0.8516], ["Hf", 0.1452, 0.6994, 0.7493], ["Hf", 0.7556, 0.5476, 0.9799], ["O", 0.5045, 0.1607, 0.6098], ["O", 0.9692, 0.6645, 0.8586], ["Hf", 0.3893, 0.0251, 0.5488], ["O", 0.8634, 0.0871, 0.3061], ["O", 0.7744, 0.9505, 0.4649], ["O", 0.1983, 0.3258, 0.2231], ["O", 0.0751, 0.5162, 0.3461], ["O", 0.3297, 0.6678, 0.6938], ["Hf", 0.0236, 0.4574, 0.8769], ["O", 0.374, 0.0028, 0.7391], ["O", 0.3129, 0.0961, 0.2387], ["O", 0.3378, 0.5732, 0.35], ["O", 0.438, 0.5789, 0.9223], ["Hf", 0.5031, 0.1406, 0.226], ["O", 0.5244, 0.8243, 0.9013], ["O", 0.4546, 0.8508, 0.5503], ["O", 0.0841, 0.107, 0.7763], ["Hf", 0.7267, 0.2862, 0.8137], ["O", 0.2757, 0.1553, 0.8998], ["Hf", 0.5361, 0.3167, 0.5222], ["O", 0.53, 0.7035, 0.3853], ["Hf", 0.922, 0.813, 0.9955], ["Hf", 0.7373, 0.3684, 0.2866], ["O", 0.9908, 0.7761, 0.6452], ["O", 0.6731, 0.2268, 0.1835], ["O", 0.2394, 0.9907, 0.0374], ["O", 0.8174, 0.8854, 0.8193], ["O", 0.1034, 0.3414, 0.0046], ["O", 0.6969, 0.832, 0.2634], ["O", 0.8446, 0.9611, 0.1001], ["Hf", 0.5151, 0.5773, 0.2512], ["Hf", 0.8327, 0.7287, 0.7148], ["O", 0.6922, 0.6323, 0.811], ["O", 0.5369, 0.6094, 0.6166], ["O", 0.0609, 0.9445, 0.3354], ["Hf", 0.8268, 0.1262, 0.4943], ["O", 0.4779, 0.7206, 0.1319], ["O", 0.7209, 0.735, 0.5616], ["O", 0.2338, 0.7683, 0.9123], ["Hf", 0.6195, 0.857, 0.4339], ["Hf", 0.2291, 0.1943, 0.0754], ["Hf", 0.1067, 0.1836, 0.6041], ["O", 0.412, 0.2481, 0.0864], ["Hf", 0.4688, 0.3904, 0.9789], ["O", 0.6789, 0.5124, 0.1692], ["O", 0.2802, 0.2274, 0.6581], ["Hf", 0.2823, 0.3999, 0.3689], ["O", 0.7566, 0.7326, 0.0268], ["O", 0.0663, 0.3598, 0.7118], ["O", 0.181, 0.8729, 0.6909], ["O", 0.6912, 0.2459, 0.4313], ["O", 0.2092, 0.0426, 0.5068], ["Hf", 0.873, 0.8947, 0.2907], ["Hf", 0.9128, 0.0392, 0.7923], ["O", 0.1324, 0.5629, 0.6039], ["O", 0.244, 0.79, 0.193], ["O", 0.5721, 0.217, 0.8746], ["O", 0.5474, 0.0057, 0.1139], ["O", 0.0303, 0.9272, 0.908], ["O", 0.0627, 0.1156, 0.1383], ["Hf", 0.1928, 0.9722, 0.2132], ["Hf", 0.2485, 0.4201, 0.6829], ["Hf", 0.4172, 0.1747, 0.7891], ["O", 0.4049, 0.4912, 0.1314], ["O", 0.8475, 0.163, 0.9267], ["O", 0.8452, 0.4188, 0.8527], ["O", 0.8735, 0.5486, 0.6384], ["O", 0.9759, 0.0348, 0.5898], ["O", 0.5129, 0.0198, 0.3921], ["O", 0.219, 0.7648, 0.45], ["O", 0.1661, 0.3435, 0.496], ["O", 0.9012, 0.3242, 0.1994], ["O", 0.9709, 0.7629, 0.4042], ["Hf", 0.3025, 0.6646, 0.0529], ["Hf", 0.0482, 0.4349, 0.1694], ["Hf", 0.0815, 0.8819, 0.5223], ["Hf", 0.3857, 0.6748, 0.5113], ["O", 0.5949, 0.4648, 0.3995], ["O", 0.3813, 0.3655, 0.8166], ["O", 0.1861, 0.5285, 0.8404], ["O", 0.9296, 0.5229, 0.0465], ["O", 0.6429, 0.413, 0.9503], ["O", 0.4339, 0.2816, 0.3611], ["Hf", 0.704, 0.5435, 0.5523], ["Hf", 0.5974, 0.8378, 0.0712], ["O", 0.6597, 0.3853, 0.651], ["Hf", 0.1175, 0.6962, 0.2964], ["O", 0.3806, 0.4381, 0.5472], ["Hf", 0.8756, 0.1446, 0.126], ["O", 0.832, 0.472, 0.4166], ["O", 0.9884, 0.7745, 0.1664], ["O", 0.9515, 0.2642, 0.5125], ["O", 0.1595, 0.5817, 0.1307], ["O", 0.7828, 0.1499, 0.6876]]}, "notes_on_the_results": {"known_limit": "Against 12 measured cases on GaN and SiC, ten of this method's conduction edges were within about 0.8 eV, as often high as low. MgO's was about 3 eV too low, and that of an oxide of Al and Ti 1.5 eV too high. So a change in the barrier for electrons between insulators was no better than predicting none. "}, "run_times": ["r²SCAN and HSE06 on the channel's crystal in our DFT code (8 atoms): 8 s on 16 vCPUs (Intel Xeon).", "melt, quench and vibrations of the glass with PET-MAD, 6 runs (99 atoms): 858 to 1,550 s each on 4 vCPUs (AMD EPYC, Intel Xeon).", "r²SCAN relaxation of the glass in our DFT code, 6 runs (99 atoms): 121 to 575 s each on 16 vCPUs (AMD EPYC, Intel Xeon).", "levels of the glass in our DFT code, once with HSE06 and twice with dielectric-dependent PBE0, 6 runs (99 atoms): 457 to 883 s each on 16 vCPUs (AMD EPYC, Intel Xeon).", "melt and quench of the insulator on the channel with PET-MAD, 10 runs (273 atoms): 792 to 1,488 s each on 16 vCPUs (AMD EPYC, Intel Xeon).", "r²SCAN relaxation of the stack in our DFT code, 10 runs (369 atoms): 219 to 499 s each on 16 vCPUs (AMD EPYC)."]}